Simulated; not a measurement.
{"formula": "RuVCl6", "space_group": "P31m", "property": "electric field gradients and quadrupole couplings", "method": {"name": "r²SCAN+U+rVV10 (U = 1 eV on V)", "program": "dft", "known_error": "In our tests on 74 crystals, none a known magnet or with a U, 83 quadrupole couplings lay typically 10% from the measured ones, but small ones can be far off, and in four salts with nearly degenerate d orbitals Fe's Mössbauer splittings were mostly 1.6 to 3 times too large."}, "notes": ["The gradients are for atoms at rest. Vzz is the tensor's principal value of largest size. A coupling is the size of eQVzz/h, for the isotope's tabulated quadrupole moment Q (Stone, IAEA, INDC(NDS)-0833, 2021). A site's number counts its element's sites in the structure's order.", "The remaining notes are on the crystal's structure and ground state.", "r²SCAN+U+rVV10 can choose the wrong magnetic order, or give one to a crystal that really has none."], "caution": "Some of these results are doubtful; see the notes after them.", "structure": {"cell": {"a": 6.096, "c": 5.779}, "sites": [["Ru", "1a", 0, 0, 0], ["V", "1a", 0, 0, 0.4863], ["Cl", "3c", 0.3056, 0, 0.7496], ["Cl", "3c", 0.6883, 0, 0.2403]], "relaxed_in": "r²SCAN+U+rVV10 (U = 1 eV on V)", "starting_structure": "a guess, made by putting other elements into another crystal's structure, and relaxing or resizing it with learned potentials"}, "values": {"sites": {"Ru": {"Vzz_1e21_V_per_m2": 14.5, "asymmetry": 0.57, "isotope": "101Ru", "quadrupole_coupling_size_MHz": 162, "highest_NQR_line_MHz": 46.0}, "V": {"Vzz_1e21_V_per_m2": 4.28, "asymmetry": 0.08, "isotope": "51V", "quadrupole_coupling_size_MHz": 5.39, "highest_NQR_line_MHz": 1.15}, "Cl1": {"Vzz_1e21_V_per_m2": -16.4, "asymmetry": 0.85, "isotope": "35Cl", "quadrupole_coupling_size_MHz": 32.4, "highest_NQR_line_MHz": 18.0}, "Cl2": {"Vzz_1e21_V_per_m2": -16.4, "asymmetry": 0.87, "isotope": "35Cl", "quadrupole_coupling_size_MHz": 32.4, "highest_NQR_line_MHz": 18.1}}}, "ground_state": {"method": "r²SCAN+U+rVV10", "program": "dft", "energy_above_hull_meV_per_atom": 13, "magnetic_order": "ferrimagnetic", "kind_of_order_is_decided_in_this_method": false}, "notes_on_the_results": {"notes": ["By Löwdin's projections, Cl1's p orbital along the axis of Vzz holds 1.97 electrons, and the two across it 1.70 each on average; Cl2's p orbital along the axis of Vzz holds 1.96 electrons, and the two across it 1.70 each on average. These counts move charge from anions to cations, so they compare only between sites with like neighbours, and to about 0.03 electron. In our tests such counts followed large changes of a gradient, but not always those of about 10%.", "The gradients are those of the magnetic state, whose order, uneven filling of the orbitals or slight distortion can give a site a gradient or an asymmetry that the structure's symmetry forbids. Where it makes a site's atoms differ, the largest is given. Vzz runs from −16.4 to +13.6 at Cl1 and from −16.4 to +13.4 at Cl2. An NQR line leaves out the hyperfine field of that order, which would split it.", "Where the asymmetry is near 1, Vzz's sign and axis say little.", "The remaining notes are on the crystal's structure and ground state.", "The magnetic order is undecided, since the lowest states are too close to rank with confidence.", "The gap depends on the order: in r²SCAN+U+rVV10 and on the same k-points, another state, with opposed spins and no net moment, has a gap that is 0.19 eV wider.", "In its magnetic order, a distortion strains the crystal by up to 0.4% and shifts atoms by up to 0.03 Å, which is averaged out in the structure that is given.", "The electrons with a U may settle in several states, and this is the lowest that a search found in this cell.", "The crystal has moments on Ru, which has no U, and in our tests on such compounds so narrow a gap in r²SCAN+U+rVV10 was typically a seventh of HSE06's.", "The ground state leaves out spin–orbit coupling, which is strong on Ru, and can change or remove the moments, and with them the order and any gap."]}, "run_times": {"this_property": ["r²SCAN+U+rVV10 single point with electric field gradients (8 atoms, 252 k-points, spin-polarised): 59 s on 16 vCPUs (Intel Xeon).", "r²SCAN+U+rVV10 single point (8 atoms, 252 k-points, spin-polarised): 61 s on 16 vCPUs (Intel Xeon).", "Together these used 32 vCPU-minutes."]}}